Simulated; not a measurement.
{"formula": "PtS", "space_group": "P4_2/mmc", "property": "an insulator's quasiparticle gap, as photoemission measures it", "method": {"name": "G₀W₀, starting from the crystal as relaxed in r²SCAN", "program": "dft", "settings": {"start": "r²SCAN"}, "as_run": ["G₀W₀ from r²SCAN, by the DFT code, on the structure that r²SCAN relaxed in the DFT code, with the screening's full dependence on frequency and without spin–orbit coupling or phonons."], "by_quantity": ["band gap, least direct gap: G₀W₀ from r²SCAN"], "in_general": "One step of many-body perturbation theory corrects a starting functional's band edges for screened exchange and correlation. Excitons, phonons and spin–orbit coupling, which usually lower absorption edges, are left out. Started from r²SCAN it averaged 0.1 eV above 24 simple solids' measured gaps, and started from HSE06 0.3, scattering by 0.2. From r²SCAN, shallow filled d levels left gaps too narrow, by 1.4 eV in CuCl and 0.5 in ZnO, probably partly because our basis is incomplete. The DFT code calculates the quasiparticle levels. Our own scripts extrapolate them in plane waves and k-points, interpolate the corrections onto the crystal's denser bands, and for heavy atoms may estimate spin–orbit coupling from its effect in r²SCAN."}, "notes": ["G₀W₀ from r²SCAN, by the DFT code, on the structure that r²SCAN relaxed in the DFT code, with the screening's full dependence on frequency and without spin–orbit coupling or phonons."], "values": {"band_gap_by_G₀W₀_from_r²SCAN_in_eV": 1.43, "least_direct_gap_by_G₀W₀_from_r²SCAN_in_eV": 1.46, "excess_of_the_least_direct_gap_over_the_band_gap_by_G₀W₀_from_r²SCAN_in_eV": 0.03}, "structure": {"cell": {"a": 3.495, "c": 6.112}, "sites": [["Pt", "2c", 0, 0.5, 0], ["S", "2e", 0, 0, 0.25]], "relaxed_in": "r²SCAN", "starting_structure": "a measured one from the Crystallography Open Database"}, "notes_on_the_results": {"notes": ["Band gap by G₀W₀: 1.43 eV, indirect, from M to a point near k = (0.25, 0, 0.5). The least direct gap is 1.46 eV, at M. Other k-points, in another valley or along a flat band, lie so near an edge in energy that whether the gap is direct is too close to tell. Taken at face value, the valence band is 0.06 eV lower at a point near k = (0.5, 0.5, 0.25) than at M, and the conduction band is 0.03 eV higher at M than at a point near k = (0.25, 0, 0.5). In r²SCAN the conduction-band bottom is at M, where G₀W₀'s band is too near its own bottom to tell which is lower. Here k is in the reciprocal axes of the conventional cell.", "In r²SCAN, G₀W₀'s two edge states lie 0.89 eV apart. That is 0.10 eV more than r²SCAN's gap, so they aren't both r²SCAN's own band edges. With bare exact exchange in place of r²SCAN's exchange and correlation they would lie 7.5 eV apart, so screening takes back 6.1 eV. The quasiparticles' weights Z are 0.75 at the top and 0.78 at the bottom.", "Convergence: 128 k-points, with the screening and the empty bands cut off at 100 eV, give an unconverged 1.33 eV. Extrapolating the mesh, from 64 and 128 points, changes that by +0.01 eV. Extrapolating the basis, by runs with harder PAW files and cutoffs of up to 400 eV on a coarser mesh, and by a remainder that is fitted to higher cutoffs in small cells, changes it by +0.10 eV. The numerical error is about ±0.07 eV, mostly from the basis.", "Spin–orbit coupling narrows r²SCAN's gap by 0.09 eV, and with its effect on each edge G₀W₀ would give about 1.34 eV."], "on_the_method": {"caveats": ["The numerical error is about ±0.07 eV, mostly from the basis."], "uncertainty_of_the_calculation": {"band gap": "0.07 eV"}}}, "run_times": {"this_calculation": ["G₀W₀@r²SCAN quasiparticle energies with their ground state, 6 runs (4 atoms): from 7 s (8 k-points, 194 bands, 100 eV screening cutoff) to 6.4 min (8 k-points, 1,380 bands, 400 eV screening cutoff) on 4 vCPUs (AMD EPYC), summing to 13 min.", "r²SCAN single point with band energies (4 atoms, 294 k-points, bands at 21 k-points): 2 s on 4 vCPUs (AMD EPYC).", "r²SCAN+SOC single point with band energies (4 atoms, 192 k-points, with a search for the band edges over many further k-points): 29 s on 4 vCPUs (AMD EPYC).", "Together these used 54 vCPU-minutes."]}}